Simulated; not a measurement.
{"formula": "Fe3O4", "space_group": "Fd-3m", "property": "relaxed structure and ground state", "method": {"name": "r²SCAN+rVV10", "program": "dft", "in_general": "The crystal is relaxed with density functional theory in a plane-wave PAW code, using r²SCAN+rVV10, with spin. That is r²SCAN, a meta-GGA functional, with the nonlocal rVV10 term for dispersion forces. DFT starts from a learned potential's guess (PET-MAD or PET-OMat) where that lies near the starting structure, and from the starting structure too where the guess goes far. A few collinear magnetic orders are tried wherever a moment survives, and the relaxation keeps the starting symmetry unless such an order lowers it. All this is at 0 K, for perfectly ordered crystals, without zero-point energy, spin–orbit coupling or a Hubbard U.", "caveats": ["The ground state's runs didn't search the filling of the open d or f shell, so a state of lower energy, perhaps with a gap, may have been missed."]}, "values": {"volume_Å3_per_atom": 10.33, "density_g_per_cm3": 5.32, "formation_energy_eV_per_atom": -1.677, "cohesive_energy_eV_per_atom": 5.42, "band_gap_eV": 0.0, "magnetic_order": "ferrimagnetic", "net_spin_moment_μB_per_formula_unit": 4.0, "largest_atomic_spin_moment_μB": 3.61}, "structure": {"origin_choice": 2, "cell": {"a": 8.332}, "sites": [["Fe", "8a", 0.125, 0.125, 0.125], ["Fe", "16d", 0.5, 0.5, 0.5], ["O", "32e", 0.2547, 0.2547, 0.2547]], "relaxed_in": "r²SCAN+rVV10", "starting_structure": "a measured one from the Crystallography Open Database", "before_relaxation": {"space_group": "Fd-3m", "origin_choice": 2, "cell": {"a": 8.395}, "sites": [["Fe", "8a", 0.125, 0.125, 0.125], ["Fe", "16d", 0.5, 0.5, 0.5], ["O", "32e", 0.2546, 0.2546, 0.2546]]}}, "measured": ["Measured at 293 K: a = 8.395 Å (Gatta et al., Physics and Chemistry of Minerals, 2007; COD 9010939). The relaxed volume is 2.2% smaller. In the measured cell, the relaxed fractional coordinates put every atom within 0.01 Å of its measured place."], "notes_on_the_results": {"notes": ["Relaxed Fe₃O₄: space group Fd-3m, 14 atoms in the primitive cell, 10.33 Å³ per atom, 5.32 g/cm³", "Neighbours: Fe1 has 4 O at 1.87 Å [FeO₄ tetrahedron]. Fe2 has 6 O at 2.04 Å [FeO₆ octahedron]. O has 4 Fe (1 at 1.87 and 3 at 2.04 Å). The shortest Fe–Fe distance is 2.95 Å.", "Formation energy: −1.677 eV per atom, from ferromagnetic bcc Fe (space group Im-3m) and O₂ molecules.", "Magnetism: ferrimagnetic, with a net moment of 4.00 μB per formula unit (μ₀M = 0.645 T). Spins are parallel out to 2.95 Å, and opposed in all of the Fe1–Fe2 pairs at 3.45 Å and in none of the Fe1–Fe1 pairs at 3.61 Å. The moments within atomic spheres, whose radii are about 0.4 of each atom's shortest bond and so grow with it, are Fe1 −3.53, Fe2 3.61, O 0.07 μB.", "This is the lowest state found from 11 collinear starts. On the structure relaxed from parallel spins, rougher runs with fewer k-points give the states these energies in meV per Fe, by the share of pairs that are opposed: this order (none of Fe2–Fe2 at 2.98 Å and all of Fe1–Fe2 at 3.49 Å), −223; half of Fe2–Fe2 at 2.98 Å and 3/4 of Fe1–Fe2 at 3.49 Å, −139; none of Fe2–Fe2 at 2.98 Å and half of Fe1–Fe2 at 3.49 Å, −125; parallel, 0. With each relaxed and with the full k-points, this state lies 250 meV per Fe below parallel spins. The list leaves out further states, from −101 up.", "Band gap (r²SCAN+rVV10): none, so it is a metal. The density of states at the Fermi level, averaged over about 0.1 eV, is 0.44 per eV per atom. Its spin polarisation is 100%, in favour of the minority spin. It is a half-metal: the majority spin has a gap of 1.55 eV, with the Fermi level 1.22 eV above the gap's lower edge."]}, "run_times": {"this_calculation": ["r²SCAN+rVV10 single point, 11 runs (14 atoms): from 4 s (5×5×5 k-mesh, light settings) to 59 s (5×5×5 k-mesh, spin-polarised, light settings) on 4 vCPUs, summing to 4.5 min.", "r²SCAN+rVV10 single point, 4 runs (spin-polarised): from 10 s (14 atoms, 9×9×9 k-mesh) to 90 s (28 atoms, 64 k-points, light settings) on 16 vCPUs, summing to 2.5 min.", "r²SCAN+rVV10 relaxation, 2 runs (14 atoms, 7×7×7 k-mesh, spin-polarised, 5 steps): 24 to 83 s each on 16 vCPUs.", "r²SCAN+rVV10 single point with band energies, 2 runs (14 atoms, 9×9×9 k-mesh, spin-polarised): 10 s (bands at 2 k-points) and 12 s (bands at 68 k-points) on 16 vCPUs (AMD EPYC).", "Together these used 92 vCPU-minutes."]}}